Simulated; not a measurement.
{"formula": "Mg2TiO4", "space_group": "Fd-3m", "property": "point defect", "of": {"defect": "Mg on Ti's site"}, "method": {"name": "r²SCAN supercell at one k-point, searched from several starting structures in PBEsol, corrected for its size, and set against HSE06's band edges", "program": "VASP 6.6.1, with our DFT code for the band edges and the permittivity, and pydefect 0.10.1 for the correction"}, "notes": ["Each charge's spin was chosen at a k-point that splits degenerate levels, and in PBEsol unless another came close there, so a higher one may be the true one. Only the nearest neighbours are listed, so longer bonds may be left out.", "The remaining notes are on the crystal's structure and ground state.", "In a wide-gap oxide of Ti, V, Nb, Ta, Mo or W, the gap in r²SCAN is typically 0 to 15% below the measured edge of absorption, by our tests."], "caution": "Some of these results are doubtful; see the notes after them.", "values": {"stable_charges": null, "transition_levels": null, "formation_energy_with_fermi_level_at_valence_band_top_eV": null, "formation_energy_with_fermi_level_in_mid_gap_eV": null}, "structure": {"origin_choice": 2, "cell": {"a": 8.378}, "sites": [["Mg", "16c", 0, 0, 0], ["Ti", "8b", 0.375, 0.375, 0.375], ["O", "32e", 0.2482, 0.2482, 0.2482]], "relaxed_in": "r²SCAN", "starting_structure": "a calculated one from the Open Quantum Materials Database"}, "ground_state": {"method": "r²SCAN", "program": "our DFT code", "energy_above_hull_meV_per_atom": 0, "magnetic_order": "none"}, "notes_on_the_results": {"notes": ["Charges from +4 to −2 were calculated, in a supercell of 84 atoms whose images lie 10.3 Å apart. There, at one mean-value k-point, away from Γ, VASP relaxed 29 defect structures with PBEsol, and then, with r²SCAN, the best at each charge that the defect held. A relaxation stops, often at its first step in the second functional, once it is predicted to gain under 4 meV more in the first or 8 meV in the second, and that gain is counted. One that runs out of steps may have up to 50 meV left. The size correction (after Kumagai and Oba) uses a static permittivity of 9.6.", "The band edges are HSE06's, by our DFT code, 6.3 eV apart. Aligned by the mean electrostatic potential, HSE06's valence-band top lies 0.76 eV below r²SCAN's, and its conduction-band bottom 0.56 eV above r²SCAN's, whose gap is 4.97 eV with the supercell's settings. Unless it is said below, a deep level stays put while those edges move, so its depth changes by that edge's shift.", "The defect's levels aren't settled, since at a charge of +1 a run didn't finish or didn't settle.", "The study goes on without counting those runs of the defect, so none of the numbers below is settled. That leaves no calculated state at a charge of +1, though one there may be stable. It may lie far lower, so any formation energy below may be far too high, and any charge beyond those that were calculated is a guess. As the Fermi level rises through the gap, the defect's charge goes from +2 to −1, then −2. (+2/−1) isn't settled: at a charge of +1, a state that holds its electron may be missing. Whatever that state's energy, the charges +2 and 0 cross 0.89 eV above the valence-band top and 5.41 eV below the conduction-band bottom. (−1/−2) lies 2.70 eV above the valence-band top and 3.60 eV below the conduction-band bottom: its hole traps itself on a single O (one with 4 Mg neighbours). That comes from the closed shell's own orbital, counted from the band edge, which avoids the self-interaction that spreads such a carrier. This level moves with that edge, so HSE06's shift is no part of its depth.", "At a charge of −2, it has 4 O at 1.98 Å, where Ti had 4 O at 1.84 Å. At a charge of +2, with four unpaired electrons and 68% of the atoms' spin on four O, it has 4 O at 1.95 Å, where Ti had 4 O at 1.84 Å. At a charge of −1 the defect has the trapped hole. 81% of its orbital is on one O. The O's 4 bonds to Mg, of 1.95 to 1.98 Å, lengthen by between 0.08 and 0.19 Å.", "Formation energy, not settled: 1.69 eV with the Fermi level in mid-gap (2.66 eV at the valence-band top and −4.61 eV at the conduction-band bottom), under the conditions of growth that favour the defect most, with chemical potentials, counted from the elements at 0 K, of −4.85 eV for Mg and −8.06 eV for Ti, in equilibrium with O₂ gas at 1000 K and 1 bar, solid MgO from the Materials Project and solid MgTiO₃ from the Materials Project. Under the conditions that favour it least, it costs 3.55 eV more. Where the energy is below zero, the defect would form until it had moved the Fermi level.", "At a charge of −1 the defect can capture an electron from the conduction-band bottom, which frees 3.60 eV. Its luminescence isn't settled, since its levels aren't, so these numbers are only for information. The atoms then move, by 1.6 amu^½ Å in mass-weighted distance, and give 1.17 eV to phonons, so the emission peaks at 2.43 eV. Of that relaxation, 0.37 eV is the correction for the cell's size, mostly for the ions' polarisation beyond it. The motion and its forces are only those within the cell. By the forces that set off that motion, the phonons' mean energy is 62 meV, and so the Huang–Rhys factor is 19. That makes the band 0.64 eV wide at half its height in the cold, and 0.70 eV at 300 K. The two states' parabolas cross 1.3 eV up, which is the classical barrier to capture without light. Any error in HSE06's gap passes into these energies."], "on_the_method": {"known_error": "This sort of defect wasn't checked systematically, but donors' levels deeper than 0.1 eV were 0.4 eV from measured ones on average, and anion vacancies' 0.6 eV; formation energies were 0.5 eV off for Schottky and Frenkel pairs, nearly all in halides, and a like calculation of neutral oxygen vacancies was 0.8 eV off."}}, "run_times": {"this_property": ["Our DFT code, r²SCAN single point (14 atoms, 4×4×4 k-mesh): 5 s on 4 vCPUs (AMD EPYC).", "Our DFT code, HSE06 single point with band energies (14 atoms, 4×4×4 k-mesh, bands at 1 k-point): 31 s on 16 vCPUs (AMD EPYC).", "Our DFT code, r²SCAN single point with band energies (14 atoms, 5×5×5 k-mesh, bands at 4 k-points): 9 s on 4 vCPUs (AMD EPYC).", "Our DFT code, r²SCAN DFPT Γ-point phonons, permittivity and Born charges with their ground state (14 atoms, 4×4×4 k-mesh, further k-points of its own for the field's response): 22 s on 16 vCPUs (AMD EPYC).", "pydefect, finite-size charge corrections, 35 runs: 2 to 4 s each on 4 vCPUs (AMD EPYC), summing to 91 s.", "Its runs, timed or not, include those on the perfect crystal, and any on an element, but not those behind its hull of competing phases."]}}